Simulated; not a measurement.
{"film": "amorphous In–Ga–Zn oxide (In:Ga:Zn = 5:1:3)", "defect": "one added H", "method": "Plane-wave PAW DFT in VASP 6.6.1, with the potentials In_d, Ga_d_GW, Zn, O and H, at 450 eV, in a periodic amorphous cell of about 72 metal atoms, made self-consistent at the one k-point (¼, ¼, ¼). Each run begins with a rough one in PBEsol, which in a charged cell gives a BRMIX warning, as it starts from neutral atoms. Every run is a single point at a structure that r²SCAN relaxed in our DFT code, in a cell that a learned potential had quenched. A defect's structure is a minimum from a search about one site. It needn't be the lowest there, nor its charge the stable one. The cell has one defect for about 100 O, and a uniform background cancels any charge. Its O are matched to the perfect film's by the least movement, which also names any vacant site, and a distance from the defect is from the nearest of that site and its H. r²SCAN and LAK are meta-GGAs, and HSE06 is a screened hybrid. A quadrupole coupling, as NMR sees it, is C_Q = eQV_zz/h, where V_zz is the largest principal value in size of the electric field gradient at the nucleus, with the atoms at rest and no spin. η is that tensor's asymmetry, from 0 to 1, and near 1 the sign of C_Q means little. Q is 2.85783 for ²H, −25.58 for ¹⁷O, 772 for ¹¹⁵In, 107 for ⁷¹Ga and 122 for ⁶⁷Zn, in mb (Pyykkö, Mol. Phys. 116, 1328, 2018), the last good to 8%. The cores are frozen, so their polarisation is left out. The atoms described are any H, any hydroxyl's O, the nearest metal to any H on metal and, where electrons are trapped, the nearby metal or pair of metals whose spheres gain most s electrons in r²SCAN. Beside an H, those must also match the metals that hold the electrons in our DFT code. If that leaves no O or no metal, the most changed one is added, which is that within 4 Å whose 1s level the defect moves most, up or down. In, Ga and Zn count as bonded to O within 2.65, 2.35 and 2.5 Å, and to H within 2.45, 2.2 and 2.25, and H to O within 1.3.", "film's_making": "The film is modelled by 6 cubic, periodic and stoichiometric cells of 168 atoms, with no surface and no hydrogen of their own. A learned potential cooled each from a melt, at 10 K/ps from 1,900 to 700 K, at no pressure. 2 more of this film's cells were dropped for beginning to crystallise. r²SCAN relaxed the cells to zero pressure, though a cube keeps a shear stress of about 1 GPa, and aged them: it put a vacancy (neutral, and +2) or a proton at each O, or a hydride beside each metal atom, relaxed, undid that and relaxed again, and kept any form that was over 0.04 eV lower with no O–O or metal–metal bond. A wider search can still find lower ones. A sputtered or ALD film isn't made so, and its structure may differ.", "known_errors": "Against PySCF's r²SCAN with all electrons in 11 small molecules, the gradients at In, Ga and Zn were on average 10 to 12% too small with the usual potentials, and 2 to 4% with semicore ones, which free the next s and p shells. With either they were about 4% too small at O, and 3% too large at H. In four cells of amorphous InGaZnO₄, semicore potentials raised In's by 10%, Ga's by 9% and Zn's by 4%. No value here is corrected for that. In five defects' cells with the usual potentials, a cutoff of 600 eV or four k-points moved an element's in r²SCAN by under 1% on average. No larger cell was tried, and no second code has repeated a film.", "lab_check": "Against seven measured couplings of Zn, Ga and O in crystalline oxides and hydroxides, r²SCAN's median miss was 20%, which misses our bar of 15%, LAK's 20% and HSE06's 18%. r²SCAN's were 20 to 26% too small at three Ga, 43% at the one Zn, and up to 17% too large at three O. With semicore potentials, which we tried afterwards, its median miss was 18%. We found none at In or H, or in a film.", "series": "Quadrupole couplings: added H atoms in amorphous In–Ga–Zn oxide (In:Ga:Zn = 5:1:3)", "cell": {"name": "cell 2, site 135", "atoms_with_no_defect": "In40 Ga8 Zn24 O96", "side_Å": 12.97, "film's_density_g/cm³": 6.31}, "charge": "−1", "hydrogen_is": "H on metal", "atoms_within_4_Å_of_the_defect_or_described_below,_by_their_numbers_in_this_cell,_xyz_in_Å": "H 168: 0.00 0.00 0.00; In 27: 0.56 -1.50 -0.83; In 15: -2.20 0.36 -0.52; In 10: 0.28 1.49 1.89; O 157: -1.45 1.81 0.76; O 135: -1.76 -1.66 -1.03; Zn 65: 0.40 2.36 -1.31; O 110: 2.57 -0.59 -0.86; O 98: 1.58 2.27 0.34; O 124: 1.88 0.20 2.22; O 111: -1.29 1.61 -2.07; O 79: -1.03 -2.08 1.95; O 126: -0.02 -1.13 -2.92; O 107: 1.42 -2.83 0.62; O 134: -3.08 -0.54 1.21; In 3: 3.21 0.86 0.69; Zn 50: -1.89 -0.68 2.96; Zn 68: -1.03 0.41 -3.56; In 1: -2.61 -2.63 0.64; O 91: 1.92 1.99 -2.59; O 142: -0.86 0.87 3.60; Zn 70: 3.20 -2.05 0.41; Ga 40: 0.41 -3.20 2.11; Zn 69: 2.93 0.20 -2.58", "about_this_form": ["This form came from a search for H on metal, which usually isn't the lowest at this charge: in r²SCAN a hydroxyl beside a metal–metal bond is often lower.", "The film doesn't go back once this defect is undone, so its changes include a lasting rearrangement."], "nuclei": [{"nucleus": "²H of atom 168", "is": "an H on metal", "neighbours_(and_how_many_O_each_metal_has)": "In at 1.81 Å (5 O), In at 2.29 Å (5 O), In at 2.42 Å (5 O); nearest O at 2.44 and 2.63 Å", "C_Q_MHz": {"r²SCAN": 0.048, "LAK": 0.05, "HSE06": 0.049}, "η": {"r²SCAN": 0.37, "LAK": 0.38, "HSE06": 0.36}}, {"nucleus": "¹⁷O of atom 157", "is": "the most changed O within 4 Å", "neighbours_(and_how_many_O_each_metal_has)": "Ga at 1.94 Å (5 O), In at 2.07 Å (5 O), In at 2.09 Å (5 O)", "from_the_defect_Å": 2.44, "in_the_perfect_film": "In at 2.12 Å (5 O), In at 2.14 Å (5 O), In at 2.20 Å (6 O), Zn at 2.23 Å (5 O)", "moved_from_there_Å": 1.84, "in_the_perfect_film_in_r²SCAN": {"C_Q_MHz": 2.89, "η": 0.85}, "C_Q_MHz": {"r²SCAN": 4.45, "LAK": 4.14, "HSE06": 4.66}, "η": {"r²SCAN": 0.1, "LAK": 0.07, "HSE06": 0.12}}, {"nucleus": "¹¹⁵In of atom 27", "is": "the nearest metal to an H on metal", "neighbours": "O at 2.14, 2.20, 2.21, 2.29 and 2.34 Å; H at 1.81 Å; nearest metal Zn at 2.96 Å", "from_the_defect_Å": 1.81, "in_the_perfect_film": "O at 2.12, 2.17, 2.20, 2.20, 2.27 and 2.48 Å; nearest metal Zn at 2.99 Å", "moved_from_there_Å": 0.21, "in_the_perfect_film_in_r²SCAN": {"C_Q_MHz": -158, "η": 0.26}, "C_Q_MHz": {"r²SCAN": 205, "LAK": 205, "HSE06": 216}, "η": {"r²SCAN": 0.92, "LAK": 0.92, "HSE06": 0.91}}], "other_atoms_within_4_Å": {"columns": "the atom (and its neighbours), its distance from the defect in Å, C_Q in MHz in the perfect film in r²SCAN, the same here in r²SCAN, LAK and HSE06, and η here in r²SCAN", "rows": ["In 15 (5 O and 1 H, was 5 O) 2.29 276 221 219 229 0.32", "In 10 (5 O and 1 H, was 5 O) 2.42 216 360 358 379 0.41", "O 135 (In4) 2.63 0.85 -1.33 -1.18 -1.47 0.87", "Zn 65 (4 O, was 5 O) 2.73 -12.5 27.3 27.9 27.4 0.14", "O 110 (In2Zn2) 2.77 3.02 3.57 3.35 3.73 0.59", "O 98 (In2Zn2) 2.78 -1.15 1.09 1.03 1.06 0.55", "O 124 (In3) 2.92 4.90 5.09 4.65 5.39 0.79", "O 111 (In2Zn2) 2.92 -1.80 1.55 1.51 1.51 0.79", "O 79 (InGaZn) 3.03 4.53 4.62 4.28 4.83 0.34", "O 126 (In3Zn) 3.14 1.76 1.37 1.30 1.45 0.60", "O 107 (InGaZn) 3.23 4.90 4.45 4.20 4.60 0.56", "O 134 (In3Zn) 3.36 2.55 2.61 2.39 2.79 0.40", "In 3 (6 O) 3.40 -154 -147 -145 -156 0.82", "Zn 50 (4 O) 3.57 21.9 19.8 20.2 20.3 0.52", "Zn 68 (4 O) 3.73 16.8 18.3 18.6 18.6 0.09", "In 1 (5 O) 3.76 -278 -245 243 259 1.00", "O 91 (InZn3) 3.78 2.56 2.55 2.36 2.70 0.31", "O 142 (In2Zn2) 3.80 2.47 2.45 2.27 2.60 0.50", "Zn 70 (4 O) 3.82 -19.7 18.0 18.2 18.4 0.88", "Ga 40 (4 O) 3.85 10.6 -8.2 -8.1 -8.4 0.66", "Zn 69 (4 O) 3.91 23.7 23.9 24.4 24.0 0.48"]}, "run_times": ["r²SCAN ground state, with core levels and field gradients, in VASP, 2 runs (168 to 169 atoms): 593 to 653 s each on 16 vCPUs (AMD EPYC, Intel Xeon).", "LAK ground state, with core levels and field gradients, in VASP (169 atoms): 652 s on 16 vCPUs (Intel Xeon).", "HSE06 ground state, with core levels and field gradients, in VASP (169 atoms): 3,471 s on 16 vCPUs (AMD EPYC)."]}